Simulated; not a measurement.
{"title": "A matched pair for the selective deposition of Ru: RuO₄, with BuCCH as the inhibitor, on TiN(100) and on SiO₂", "precursor": "RuO₄ [ruthenium tetroxide]", "inhibitor": "BuCCH [1-hexyne]", "co-reactant": "H₂ [hydrogen]", "series": ["Selective deposition: each precursor, after BuCCH [1-hexyne], on two surfaces. The first is bare TiN(100), and the second is amorphous SiO₂ with 4.1 OH per nm²", "Selective deposition: RuO₄ [ruthenium tetroxide], after each inhibitor, on two surfaces. The first is bare TiN(100), and the second is amorphous SiO₂ with 4.1 OH per nm²"], "method": "Plane-wave PAW DFT, on periodic slabs. Learned potentials quenched any glass and proposed the poses and paths, and r²SCAN+rVV10 refined the lowest, so it gives the structures, bond lengths and charges. The other functionals' energies are single points on those structures, with hybrids only where the slab has a gap. A lower pose or path may exist, and only a few sorts of first reaction were searched. On a layer those were up to three sorts at what is left of the surface, and one attack on the inhibitor.", "known_errors": "Such calculations failed our test of whether they predict a measured selectivity. A kinetic rule, which we fixed beforehand, turned their energies into a call of growth on one surface, on the other, or with no selectivity. It was right for 22 of 50 published cases (44%), where always saying “no selectivity” is right for 25. Of the 25 selective cases it got 6 and had 3 backwards, and it called 9 of the other 25 selective. Where all the functionals agreed it was right for 19 of 38. On 24 further cases it got 11, as does that same guess. This tests the slabs, the energies and that rule together, and says nothing of any one energy's accuracy. The simpler comparisons of rates that are given here weren't tested themselves, and neither they nor the methods' agreement should be read as a forecast of whether or where a film grows. Each surface is one small, ideal patch, which is taken to stay as it is. A rate is that of the most reactive site that was found, however scarce, so a face with few such sites can seem as reactive as one with many. Steps, grain boundaries, dirt, later reactions, the precursor's decomposition in the gas and the growth of nuclei are left out, so a ratio of first steps' rates isn't a film's selectivity. This method's transition states missed our check against measurements: r²SCAN+rVV10 put 18 of 19, mostly of small molecules on silicon and metals, lower against the gas than experiments do, and was off by 0.38 eV on average (76% of their mean size, or 3.7 decades in a rate at 250 °C), and rev-vdW-DF2 by 0.30 eV (59%). A second check judged r²SCAN+rVV10's mean errors by pass marks that we fixed beforehand. Its measurements are mostly of small molecules, and its desorptions mostly of weakly bound ones, near 200 K. The 55 free-energy barriers to desorption from metals were 22% off, mostly too high, which passes, but is no better than guessing one value for all (rev-vdW-DF2 was 30% off, mostly too low, and misses). Without Au and Ag r²SCAN+rVV10's error is 32%, which would miss. The 31 on bare oxides and graphite were 18% off, which passes (rev-vdW-DF2 was 29% off, and misses). The 20 prefactors of desorption were 1.5 decades off, mostly too high, which only just passes, but is no better than guessing one value for all. The 16 free-energy barriers to a first reaction on metals were 26% off, mostly too low, which misses (rev-vdW-DF2 was 26% off, mostly too low, and misses). The 14 free-energy barriers to a layer's decomposition on metals were 51% off, mostly too high, which misses, and is no better than guessing one value for all (rev-vdW-DF2 was 50% off, and misses). The worst was four times too high, in a perfect layer that left its fragments no free site, and 3 more layers gave no value. The 10 chances that a precursor reacts at a collision were 4.2 decades off, too high in 8, which misses, and is no better than guessing one value for all (rev-vdW-DF2 was 4.0 decades off, too high in 8, and misses). About half of those references are our estimates from the dose that saturates a face, whereas the calculation is for its best site. The 12 chances that H₂ or CH₄ reacts at a collision with a metal were 1.6 decades off, too high in 12, which passes (rev-vdW-DF2 was 1.0 decades off, too high in 10, and passes). The 43 full layers' densities were 27% off, which misses. On metals the outcome was right for 42 of 43 molecules that react on heating, and 18 of 27 that leave whole, which misses. Another 5 of its slowest cases hadn't ended. No rate was checked for a precursor of Mo, Ru or Hf, on a native oxide, or for any precursor on a layer. The SiO₂ slab isn't in its lowest form. The values here count from the slab as it was prepared, unless they say otherwise.", "definitions": "Energies are electronic ones, in eV, with no zero-point term. A binding energy, a top and a reaction energy count from the surface and the molecule apart, and are negative where they lie lower. A reaction's top is its highest saddle, or what stands in for one, and its products may lie higher still. Its barrier is that top above the whole molecule's bound state, as it's given. No barrier was searched between that state and the gas or a path's start, so the desorption barrier is taken as the binding's size. A reaction's values are those of the site where its path was followed, and its product may lie lower at another. A table of the fastest reaction's rates takes each method's own fastest at each temperature. But on a layer each reaction's way in from the gas was followed too, and gives the top where it's the harder step. A layer's loss counts from the intact layer, with any co-reactant apart. It's that of one of the better-held molecules, so a weaker one may go sooner, and the last ones later. A method that has no value for it is given r²SCAN+rVV10's in the fates. Those and the uptakes are a freshly dosed layer's, before any co-reactant. A star marks what is bound to the surface, and ·H a molecule or ligand that has taken up a hydrogen.", "rates": {"about": "Rates are by transition-state theory, from each named method's energies on r²SCAN+rVV10's structures, with a value for each temperature. The spread is the range of the methods' logarithms. rev-vdW-DF2 and optB88-vdW are close kin, so their agreement shows little. Gases are ideal, with their translation, rigid rotation, symmetry number and spin. Calculated vibrations are r²SCAN+rVV10's harmonic ones, of the whole molecule and of the surface's light atoms that it engages. A small imaginary one counts as real, and any under 50 cm⁻¹ is raised to that. Vibrations from the clean face are r²SCAN+rVV10's harmonic ones for the same sort of state without the inhibitor, so they leave out any entropy that crowding takes. Estimated vibrations come from a rule of ours, which turns a gas's rigid motions into soft vibrations and is fitted to calculated ones, so their prefactors are only typical ones. On 919 calculated states, most of them outside that fit, it misses the free energy's thermal part by 12% on average (about 13-fold in a rate at 280 °C), and by far more with bulky ligands, so it's shifted to match a like calculated state where there is one. Every site is taken to cover 0.2 nm², to match the calculated one, to ignore its neighbours and to trap each molecule that strikes it while it's empty. Desorption follows from that by detailed balance. “At once” marks a constant over kT/h, about 10¹³ s⁻¹, where this theory fails and no spread is given. A reaction's rate is how fast an unreacted site is converted for good, if that were its only reaction. A product can fall back until its by-product leaves, or until a further step uses it up, which is assumed to take a second. Only the time that a site spends unreacted is counted, unless a reaction's note says otherwise, so a rate can exceed that step's. A layer's group that leaves as a molecule counts as lost only once it's in the gas. An H atom that splits off an arriving molecule on a metal is assumed not to return. The rate includes the wait for a molecule, so it can't exceed the collisions, and methods that all reach that limit may still differ on the barrier. Tunnelling, other conformers and a weakly bound molecule's free gliding are left out, so the spread isn't the whole error. These are single steps on an ideal face, and not rates of growth.", "celsius": [150, 250, 350], "pressures_Pa": {"precursor": 10, "inhibitor": 100, "co-reactant": 100}}, "surfaces": {"TiN(100)": {"is": "bare TiN(100)", "work_function_eV": {"r²SCAN+rVV10": 2.79}}, "SiO₂": {"is": "amorphous SiO₂ with 4.1 OH per nm²", "note": "This is one patch of 1.5 nm² of one glass, whose sites differ from each other and from other patches'. It has strained small rings, and hollows about 5 Å deep.", "slab's_band_edges_from_the_vacuum_eV": {"r²SCAN+rVV10": {"highest_filled": -8.15, "lowest_empty": -1.93}, "HSE06-D3(BJ)": {"highest_filled": -9.09, "lowest_empty": -1.75}}}}, "precursor_on_the_clean_surfaces": {"TiN(100)": {"cell": "1.16 nm², 104 atoms before the gas, 3×3 k-points and 540 eV", "doubts": ["Some of these results are doubtful; see the notes after them."], "whole_molecule": {"held_by": "4 bonds between its O and the face's Ti and 1 bond between its Ru and the face's N", "shortest_distances_Å": {"its O to the face's Ti": 1.73, "its Ru to the face's N": 1.98}, "its_most_stretched_bond": "Ru–O, by 22%", "bader_charge_of_the_bound_molecule_e": -2.63, "binding_energy_eV": {"r²SCAN+rVV10": -8.75, "rev-vdW-DF2": -7.29, "optB88-vdW": -7.72, "spread": "1.46 eV (17%)"}, "vibrations": "calculated", "desorption": {"log10_prefactor_per_second_at_250_C": 17.5, "log10_rate_constant_per_second": {"r²SCAN+rVV10": [-85.8, -66.1, -52.7], "rev-vdW-DF2": [-68.4, -51.9, -40.8], "optB88-vdW": [-73.5, -56.1, -44.3], "spread": [17.4, 14.2, 11.9]}}}, "fastest_reaction_by_r²SCAN+rVV10_at_250_C": {"equation": "RuO₄ → RuO₂* + O* + O*, in which further bonds part too", "doubts": ["Some of these results are doubtful; see the notes after them."], "sort": "scission of its Ru–O bond", "lengths_at_its_top_Å": {"Ru–O, parting": 2.93}, "bader_charge_of_the_gas's_atoms_at_its_end_e": -3.13, "reaction_energy_eV": {"r²SCAN+rVV10": -7.85, "rev-vdW-DF2": -6.43, "optB88-vdW": -6.95, "spread": "1.42 eV (18%)"}, "vibrations": "calculated", "log10_prefactor_per_second_at_250_C": 12.9, "notes_on_the_results": {"doubts": ["By r²SCAN+rVV10 at 250 °C its product mostly falls back, so its rate rests on the assumed further step, and would be higher if that is quicker.", "One of its bonds parts where no saddle was located, so its saddle is that of another stage.", "Bonds other than its own changed too, and the energies include that."]}}, "notes_on_the_results": {"doubts": ["The bound molecule has a bond far longer than in the gas (Ru–O, by 22%), so it's only loosely called whole."]}}, "SiO₂": {"whole_molecule": {"held_by": "no bond or hydrogen bond, going by distances", "shortest_distances_Å": {"its Ru to the face's O": 3.24}, "bader_charge_of_the_bound_molecule_e": -0.02, "binding_energy_eV": {"r²SCAN+rVV10": -0.64, "rev-vdW-DF2": -0.49, "optB88-vdW": -0.7, "HSE06-D3(BJ)": -0.7, "ωB97M-V": -0.62, "spread": "0.21 eV (33%)"}, "vibrations": "calculated", "desorption": {"log10_prefactor_per_second_at_250_C": 15.2, "log10_rate_constant_per_second": {"r²SCAN+rVV10": [8.9, 10.1, 10.9], "rev-vdW-DF2": [10.6, 11.5, 12.1], "optB88-vdW": [8.2, 9.5, 10.4], "HSE06-D3(BJ)": [8.2, 9.6, 10.5], "ωB97M-V": [9.1, 10.3, 11.1], "spread": [2.4, 2.0, 1.7]}}}, "fastest_reaction_by_r²SCAN+rVV10_at_250_C": {"equation": "O–H* + RuO₄ → O–RuO₃(OH)*", "doubts": ["Some of these results are doubtful; see the notes after them."], "sort": "addition of the face's O–H to its oxo ligand", "lengths_at_its_top_Å": {"O–H, parting": 1.39, "H–O, forming": 1.07, "Ru–O, forming": 2.22}, "bader_charge_of_the_gas's_atoms_at_its_end_e": -0.1, "reaction_energy_eV": {"r²SCAN+rVV10": 0.51, "rev-vdW-DF2": 0.62, "optB88-vdW": 0.41, "HSE06-D3(BJ)": 0.64, "ωB97M-V": 0.67, "spread": "0.26 eV (51%)"}, "vibrations": "calculated", "log10_prefactor_per_second_at_250_C": 11.0, "notes_on_the_results": {"doubts": ["By r²SCAN+rVV10 at 250 °C its product mostly falls back, so its rate rests on the assumed further step, and would be higher if that is quicker."]}}}}, "inhibitor_on_the_clean_surfaces": {"TiN(100)": {"cell": "1.16 nm², 104 atoms before the gas, 3×3 k-points and 510 eV", "whole_molecule": {"held_by": "2 bonds between its C and the face's Ti", "shortest_distances_Å": {"its C to the face's Ti": 2.14}, "its_most_stretched_bond": "C–C, by 12%", "bader_charge_of_the_bound_molecule_e": -1.0, "binding_energy_eV": {"r²SCAN+rVV10": -1.17, "rev-vdW-DF2": -0.79, "optB88-vdW": -1.0, "spread": "0.38 eV (32%)"}, "vibrations": "calculated", "desorption": {"log10_prefactor_per_second_at_250_C": 19.0, "log10_rate_constant_per_second": {"r²SCAN+rVV10": [5.3, 7.9, 9.7], "rev-vdW-DF2": [9.9, 11.7, 12.8], "optB88-vdW": [7.4, 9.6, 11.1], "spread": [4.6, 3.8, 3.1]}}}, "fastest_reaction_by_r²SCAN+rVV10_at_250_C": {"equation": "BuCCH → C₆H₉* + H*, by C–H scission, on the face's metal atoms", "doubts": ["Some of these results are doubtful; see the notes after them."], "sort": "scission of its C–H bond on the face's metal atoms", "lengths_at_its_top_Å": {"C–H, parting": 1.66}, "bader_charge_of_the_gas's_atoms_at_its_end_e": -1.18, "vibrations": "calculated", "log10_prefactor_per_second_at_250_C": 14.1, "notes_on_the_results": {"doubts": ["By r²SCAN+rVV10 at 250 °C its H could return within a second, so its rate holds only if that H is carried off.", "Its reaction energy is that of a lower form of the product, to which no way was calculated."]}}, "other_reactions": [{"equation": "BuCCH → C₆H₁₀*, with new covalent bonds", "notes_on_the_results": {"doubts": ["At 250 °C its product mostly falls back."]}}, {"equation": "BuCCH → C₆H₉* + H*, by C–H scission, with the H going to the face's N", "notes_on_the_results": {"doubts": ["At 250 °C its product mostly falls back."]}}]}, "SiO₂": {"whole_molecule": {"held_by": "no bond or hydrogen bond, going by distances", "shortest_distances_Å": {"its C to the face's H": 2.22}, "bader_charge_of_the_bound_molecule_e": 0.07, "binding_energy_eV": {"r²SCAN+rVV10": -0.96, "rev-vdW-DF2": -0.89, "optB88-vdW": -1.14, "HSE06-D3(BJ)": -1.02, "ωB97M-V": -0.97, "spread": "0.25 eV (26%)"}, "vibrations": "calculated", "desorption": {"log10_prefactor_per_second_at_250_C": 17.2, "log10_rate_constant_per_second": {"r²SCAN+rVV10": [7.2, 9.1, 10.4], "rev-vdW-DF2": [8.0, 9.8, 11.0], "optB88-vdW": [5.0, 7.3, 8.9], "HSE06-D3(BJ)": [6.4, 8.5, 9.9], "ωB97M-V": [7.0, 9.0, 10.3], "spread": [3.0, 2.5, 2.1]}}}, "fastest_reaction_by_r²SCAN+rVV10_at_250_C": {"equation": "O–H* + BuCCH → O–(BuCCH·H)*", "doubts": ["Some of these results are doubtful; see the notes after them."], "sort": "addition of the face's O–H across its C≡C bond", "lengths_at_its_top_Å": {"O–H, parting": 1.58, "H–C, forming": 1.16, "C–O, forming": 2.35}, "bader_charge_of_the_gas's_atoms_at_its_end_e": 0.61, "vibrations": "calculated", "log10_prefactor_per_second_at_250_C": 11.5, "notes_on_the_results": {"doubts": ["Its reaction energy is that of a lower form of the product, to which no way was calculated."]}}, "other_reactions": [{"equation": "BuCCH → C₆H₉* + H*, by C–H scission, opening one of the face's Si–O bonds", "doubts": ["Some of these results are doubtful; see the notes after them."], "notes_on_the_results": {"doubts": ["A stretch of its way has no located saddle, and a higher one may lie there.", "Its reaction energy is that of a lower form of the product, to which no way was calculated."]}}, {"equation": "BuCCH → C₆H₁₀(HO)*, with what it took from the face in brackets", "doubts": ["Some of these results are doubtful; see the notes after them."], "notes_on_the_results": {"doubts": ["Its reaction energy is that of a lower form of the product, to which no way was calculated."]}}]}}, "inhibitor_layers": {"TiN(100)": {"form": "a layer of C₆H₉ from BuCCH, held by C–Ti bonds (BuCCH → C₆H₉* + ½ H₂)", "doubts": ["Some of these results are doubtful; see the notes after them."], "molecules_in_the_cell": 10, "molecules_per_nm2": 5.6, "height_Å": 8.6, "bonds_to_the_face": {"C–Ti": {"for_each_molecule": 1.0, "mean_Å": 2.06}}, "share_of_the_face_hidden_from_above": 1.0, "widest_opening_from_above_Å": 0.0, "widest_opening_with_one_missing_Å": 0.3, "energy_of_adding_the_first_eV": {"r²SCAN+rVV10": -0.82, "rev-vdW-DF2": -0.55, "optB88-vdW": -0.74, "spread": "0.27 eV (33%)"}, "loss_by_H₂": {"equation": "C₆H₉* + H₂ → BuCCH + H*", "note": "In r²SCAN+rVV10 its top is crossed far faster than this, and the rate is set by the escape of what leaves.", "reaction_energy_with_the_by_product_adsorbed_eV": {"r²SCAN+rVV10": 0.14, "rev-vdW-DF2": 0.19, "optB88-vdW": 0.2, "spread": "0.06 eV (43%)"}, "reaction_energy_with_the_by_product_in_the_gas_eV": {"r²SCAN+rVV10": 1.56, "rev-vdW-DF2": 1.41, "optB88-vdW": 1.79, "spread": "0.38 eV (24%)"}, "the_same_with_the_product_settled_to_a_lower_form_which_the_rates_do_not_use_eV": {"r²SCAN+rVV10": 1.07, "rev-vdW-DF2": 0.91, "optB88-vdW": 1.22, "spread": "0.31 eV (29%)"}, "vibrations": "calculated"}, "notes_on_the_results": {"doubts": ["At 200 °C, with the inhibitor at 100 Pa and what it gives off at 0.1 Pa, this layer's free energy is about 0.5 eV a cell above that of a layer of 6 molecules, by r²SCAN+rVV10 and a lone molecule's thermal terms. So it would fill only with more of the inhibitor, or less of that gas.", "The program warned of the cell with 7 molecules (density in vacuum).", "The program warned of the cell with 8 molecules (density in vacuum).", "The program warned of the cell with 9 molecules (density in vacuum).", "The program warned of the cell with 10 molecules (density in vacuum).", "The program warned of the cell with 11 molecules (density in vacuum).", "The program warned of the layer with a hole (density in vacuum)."]}}, "SiO₂": {"form": "a layer of C₆H₁₁ from BuCCH, held by C–O bonds, in place of some of the face's H (BuCCH + H* → C₆H₁₁*)", "molecules_in_the_cell": 5, "molecules_per_nm2": 3.4, "height_Å": 4.6, "bonds_to_the_face": {"C–O": {"for_each_molecule": 1.0, "mean_Å": 1.38}}, "share_of_the_face_hidden_from_above": 0.9, "widest_opening_from_above_Å": 2.2, "widest_opening_with_one_missing_Å": 3.0, "face's_protons_left_in_the_cell": {"O–H": 1}, "energy_of_adding_the_first_eV": {"r²SCAN+rVV10": -1.94, "rev-vdW-DF2": -1.84, "optB88-vdW": -2.04, "HSE06-D3(BJ)": -2.02, "ωB97M-V": -1.85, "spread": "0.20 eV (10%)"}, "notes_on_the_results": {"doubts": ["By r²SCAN+rVV10 this form wouldn't be taken up in 100 s at 100 Pa and then stay for a second, between 100 and 300 °C, so the layer may not form."]}}}, "precursor_on_a_full_layer": {"TiN(100)": {"cell": "1.78 nm², with 310 atoms in the slab and its layer, 2×2 k-points and a cutoff of 540 eV", "doubts": ["Some of these results are doubtful; see the notes after them."], "whole_molecule": {"held_by": "the charge that it has traded with the surface, with no bond or hydrogen bond, going by distances", "shortest_distances_Å": {"its Ru to an inhibitor's H": 3.05}, "height_of_its_Ru_above_the_undisturbed_layer's_highest_heavy_atom_Å": 2.1, "bader_charge_of_the_bound_molecule_e": -0.43, "binding_energy_eV": {"r²SCAN+rVV10": -0.82, "rev-vdW-DF2": -0.69, "optB88-vdW": -0.85, "spread": "0.16 eV (20%)"}, "vibrations": "estimated", "desorption": {"log10_prefactor_per_second_at_250_C": 15.4, "log10_rate_constant_per_second": {"r²SCAN+rVV10": [7.0, 8.6, 9.7], "rev-vdW-DF2": [8.5, 9.8, 10.7], "optB88-vdW": [6.7, 8.3, 9.5], "spread": [1.8, 1.5, 1.2]}}}, "notes_on_the_results": {"doubts": ["The whole precursor binds more strongly once it has entered between the inhibitors, which is listed as a reaction.", "The bound precursor is partly or wholly an ion, with no bond to the face or the layer. Such ions repel, so this binding holds only for about one to a cell, and doesn't show that they would fill the sites. No hybrid checked that transfer of charge, which semilocal functionals tend to overstate."]}}, "SiO₂": "It wasn't calculated, since this layer isn't shown to stay at any of these temperatures, by any of the methods."}, "precursor_on_a_layer_with_one_molecule_missing": {"TiN(100)": {"cell": "1.78 nm², with 295 atoms in the slab and its layer, 2×2 k-points and a cutoff of 540 eV", "doubts": ["Some of these results are doubtful; see the notes after them."], "whole_molecule": {"held_by": "the charge that it has traded with the surface, with no bond or hydrogen bond, going by distances", "shortest_distances_Å": {"its Ru to an inhibitor's H": 2.95}, "height_of_its_Ru_above_the_undisturbed_layer's_highest_heavy_atom_Å": -0.5, "bader_charge_of_the_bound_molecule_e": -0.65, "binding_energy_eV": {"r²SCAN+rVV10": -1.23, "rev-vdW-DF2": -0.94, "optB88-vdW": -1.18, "spread": "0.29 eV (24%)"}, "vibrations": "estimated", "desorption": {"log10_prefactor_per_second_at_250_C": 15.4, "log10_rate_constant_per_second": {"r²SCAN+rVV10": [2.1, 4.7, 6.4], "rev-vdW-DF2": [5.6, 7.5, 8.7], "optB88-vdW": [2.6, 5.1, 6.7], "spread": [3.5, 2.8, 2.3]}}}, "fastest_reaction_by_r²SCAN+rVV10_at_250_C": {"equation": "[C₆H₉]* + RuO₄ → [C₆H₉]O₂RuO₂*, where the inhibitor's group is in square brackets", "doubts": ["Some of these results are doubtful; see the notes after them."], "sort": "an attack across one of the inhibitor's π bonds", "lengths_at_its_top_Å": {"C–O, forming": 3.21}, "reaction_energy_eV": {"r²SCAN+rVV10": -5.02, "rev-vdW-DF2": -4.03, "optB88-vdW": -4.17, "spread": "0.99 eV (20%)"}, "vibrations": "estimated", "notes_on_the_results": {"doubts": ["Other bonds changed too, or an inhibitor was pushed up, and the energies include that."]}}, "notes_on_the_results": {"doubts": ["The bound precursor is partly or wholly an ion, with no bond to the face or the layer. Such ions repel, so this binding holds only for about one to a cell, and doesn't show that they would fill the sites. No hybrid checked that transfer of charge, which semilocal functionals tend to overstate.", "The search took the layer to a lower form. Relaxed alone in r²SCAN+rVV10, it lies 0.06 eV lower for the bound precursor, and that energy counts from it. No barrier to the layer's change was calculated."]}}, "SiO₂": "It wasn't calculated, since this layer isn't shown to stay at any of these temperatures, by any of the methods."}, "comparison": {"about": "These are calculated steps on ideal slabs, and no forecast of whether or where a film grows, even where the methods agree. A rule that we built on such steps called 22 of 50 published cases of selective deposition rightly (44%), where always saying “no selectivity” gets 25. What follows comes from the same states as the rates above. The precursor's uptake is how often an empty site gains it for at least a second. Where the bound molecule stays that long, every collision is assumed to count, less any that a calculated saddle before that state turns back. Otherwise it's the collisions times the chance of its likeliest reaction that leaves its central atom there. It has a range where a product can fall back or carry that atom off, or where the whole molecule, if it ignored its neighbours, would fill most sites but leaves within a second, as the further step that uses that state up takes a second or no time. Where r²SCAN+rVV10 has a by-product leave within that second, its calculated exit is the further step, and gives no range. By our own criterion the inhibitor stays where a lone molecule takes the layer's form within 100 s at 100 Pa, and then can't return to the gas within a second. A form that loses an H to a metal, or an acidic one to a bare metallic nitride's N or a metal's adsorbed O (whose hop to the metal is assumed), stays instead unless it's over 0.2 eV uphill in free energy, with that H adsorbed or gone as H₂ at 0.1 Pa, and always where we lack the H's energy. The layer is then taken to be complete, unless heat removes one of its molecules, or takes one over the top of a scission on a metal (other than a β hydrogen's), within a second, which may only thin it, and the precursor then has no rate. Nor has it where a form that wouldn't last crosses such a top, or loses one of two fragments other than H, sooner than it returns to the gas. Otherwise, where no form stays the surface is taken to be clean, though a few molecules may still break there, and where only another form does, whose layer wasn't calculated, the precursor has no rate. A layer is full by our own cut-off on what a further molecule gains, and a missing molecule's site is as it was before the inhibitor came. Further bonds, cross-links and reactions of a molecule's leftover ligands are left out, and only a few sorts of loss were searched. A form that has given off a by-product is assumed not to return, though on a hydroxylated oxide it might, by taking a neighbouring OH's proton.", "the_inhibitor's_fate": {"TiN(100)": {"note": "These leave out its decomposition, which has no calculated rate.", "r²SCAN+rVV10": ["stays but may not fill its layer", "stays but may not fill its layer", "stays but may not fill its layer"], "rev-vdW-DF2": ["reacts too slowly to stay", "stays but may not fill its layer", "stays only if its by-product can't return"], "optB88-vdW": ["stays unless it decomposes", "stays unless it decomposes", "stays but may not fill its layer"]}, "SiO₂": {"r²SCAN+rVV10": ["reacts too slowly to stay", "reacts too slowly to stay", "reacts too slowly to stay"], "rev-vdW-DF2": ["reacts too slowly to stay", "reacts too slowly to stay", "reacts too slowly to stay"], "optB88-vdW": ["reacts too slowly to stay", "reacts too slowly to stay", "reacts too slowly to stay"], "HSE06-D3(BJ)": ["reacts too slowly to stay", "reacts too slowly to stay", "reacts too slowly to stay"], "ωB97M-V": ["reacts too slowly to stay", "reacts too slowly to stay", "reacts too slowly to stay"]}}, "log10_of_the_precursor's_uptake_on_TiN(100)_over_that_on_SiO₂": {"without the inhibitor": {"r²SCAN+rVV10": ["11.3 to 23.4", "10.0 to 22.0", "9.1 to 21.1"], "rev-vdW-DF2": ["12.2 to 24.7", "10.7 to 23.1", "9.6 to 21.9"], "optB88-vdW": ["10.1 to 22.2", "9.0 to 21.1", "8.2 to 20.3"], "spread": [2.5, 2.0, 1.6]}}, "at_250_C": {"the inhibitor": "By r²SCAN+rVV10, on TiN(100) the inhibitor stays but may not fill its layer, and on SiO₂ it reacts too slowly to stay. On TiN(100) the layer's form lasts only if the H that it loses is carried off. On TiN(100) the full layer's free energy is about 0.7 eV a cell above that of 6 of its 10 molecules, with its by-product at 0.1 Pa, so it may not fill. On TiN(100) no rate is given for the layer's loss by heat.", "without the inhibitor": "By r²SCAN+rVV10, on TiN(100) the precursor binds by 8.8 eV and stays, and is assumed to be taken up at every collision, which is an upper limit, as any barrier on its way in is left out. On TiN(100) its bound state already has a bond far longer than in the gas, and so is partly reacted. On SiO₂ the precursor is taken up by reacting (O–H* + RuO₄ → O–RuO₃(OH)*), at under 10^-10 s⁻¹, or at about 10^-6 s⁻¹ if that product, which can fall back, is used up at once. Its calculated uptake is at least tenfold faster on TiN(100) by all 3 methods."}}, "run_times": {"about": "Measured hours of all the calculations that this pair draws on, most of which other records share. A card is a GPU.", "programs": ["dft", "dft", "PET-MAD-S 1.6.0", "dft-python", "simple-dftd3 1.7"], "r²SCAN+rVV10": {"core_hours": 2138.94}, "rev-vdW-DF2": {"core_hours": 211.5}, "optB88-vdW": {"core_hours": 338.96}, "HSE06-D3(BJ)": {"core_hours": 14.71, "card_hours": 0.06}, "ωB97M-V": {"core_hours": 41.96, "card_hours": 0.12}, "searches, and other runs": {"core_hours": 800.19, "card_hours": 0.28}}}